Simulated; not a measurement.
{"formula": "Tl4Ce3MnS8", "space_group": "R-3m", "property": "altermagnetism and spin splitting", "method": {"name": "r²SCAN+rVV10", "program": "dft", "known_error": "Its classing of a given order agreed with a second analysis for all 137 antiferromagnets in our tests, so it is as sure as the calculated order and structure."}, "notes": ["The values leave out spin–orbit coupling.", "The remaining notes are on the crystal's structure and ground state.", "r²SCAN leaves the 4f electron of trivalent Ce at the Fermi level, which can make an insulator a metal. A partly filled 4f shell has several states in r²SCAN, and a calculation can end in one that is up to 0.1 eV per atom above the lowest.", "Without a U, r²SCAN+rVV10 can turn an insulating sulfide or selenide with moments into a metal, as r²SCAN did GaV₄S₈ in our tests, though most such metals had no gap in HSE06 either.", "r²SCAN+rVV10 can give a metal moments that are too large, or that the real one lacks, and can choose the wrong order."], "caution": "The crystal's structure or ground state is in some doubt; see the notes after the results.", "values": {"is_altermagnet": false, "largest_spin_moment_within_a_sphere_μB": 4.44}, "structure": {"cell": {"a": 8.095, "c": 22.261}, "sites": [["Tl", "3a", 0, 0, 0], ["Tl", "9e", 0.5, 0, 0], ["Ce", "9d", 0.5, 0, 0.5], ["Mn", "3b", 0, 0, 0.5], ["S", "6c", 0, 0, 0.2361], ["S", "18h", 0.1611, 0.8389, 0.5662]], "relaxed_in": "r²SCAN+rVV10", "starting_structure": "a calculated one from the Alexandria database"}, "ground_state": {"method": "r²SCAN+rVV10", "program": "dft", "energy_above_hull_meV_per_atom": 33, "magnetic_order": "antiferromagnetic", "kind_of_order_is_decided_in_this_method": false}, "notes_on_the_results": {"notes": ["In the calculated order, Mn spins are parallel out to 8.09 Å, and opposed in all of the Mn–Mn pairs at 8.77 Å and in all at 11.93 Å. In the calculated order, Ce spins are parallel out to 7.01 Å, and opposed in all of the Ce–Ce pairs at 7.78 Å and in none at 8.09 Å. The real crystal's pattern can be another.", "It isn't an altermagnet, since a translation takes one spin's atoms to the other's, which makes the two spins' bands the same at every k-point. None of the orders that were searched is one.", "The remaining notes are on the crystal's structure and ground state.", "The magnetic order is undecided, since the lowest states are too close to rank with confidence.", "The ground state's Fermi level lies about 0.1 eV above a gap of about 0.5 eV, with 4 electrons between them for every 32 atoms, and less than 0.1 eV below a gap of about 0.7 eV, with 2 holes between them for every 32 atoms."]}}